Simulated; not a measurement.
{"formula": "NaCrCl4", "space_group": "C2/c", "property": "band gap", "method": {"name": "HSE06, without phonons or spin–orbit coupling", "program": "dft", "known_error": "In our tests on 44 magnetic insulators of 3d metals, HSE06 missed the measured gap, mostly an edge of absorption, by 0.7 eV on average, and was usually too wide."}, "notes": ["The least direct gap is taken within one spin.", "Excitations within a partly filled d shell can absorb light far below this gap.", "Coordinates of k are in the reciprocal axes of the conventional cell.", "The remaining notes are on the crystal's structure and ground state.", "r²SCAN+U+rVV10 can choose the wrong magnetic order, or give one to a crystal that really has none."], "caution": "The crystal's structure or ground state is in some doubt; see the notes after the results.", "structure": {"cell": {"a": 7.078, "b": 15.073, "c": 6.087, "beta": 119.2}, "sites": [["Na", "4e", 0, 0.203, 0.25], ["Cr", "4e", 0, 0.9401, 0.25], ["Cl", "8f", 0.2136, 0.0524, 0.1951], ["Cl", "8f", 0.2304, 0.167, 0.743]], "relaxed_in": "r²SCAN+U+rVV10 (U = 1 eV on Cr)", "starting_structure": "a calculated one from the Alexandria database"}, "values": {"band_gap_eV": 3.67, "gap_type": "indirect", "valence_top_at": "zone-boundary point k = (0, 1, 0)", "conduction_bottom_at": "zone-boundary point k = (0.5, 0.5, −0.5)", "least_direct_gap_eV": 3.75, "least_direct_gap_at": "zone-boundary point k = (0, 1, 0)", "sizes_of_the_largest_moments_within_atomic_spheres_μB": {"Cr": 2.74}}, "ground_state": {"method": "r²SCAN+U+rVV10", "program": "dft", "energy_above_hull_meV_per_atom": 52, "band_gap_eV": 2.51, "magnetic_order": "ferromagnetic", "kind_of_order_is_decided_in_this_method": false}, "notes_on_the_results": {"notes": ["Both edges belong to the majority spin.", "The remaining notes are on the crystal's structure and ground state.", "The magnetic order is undecided, since the lowest states are too close to rank with confidence.", "The gap depends on the order: in r²SCAN+U+rVV10 and on the same k-points, another state, with opposed spins and no net moment, has a gap that is 0.09 eV wider."]}, "run_times": {"this_property": ["HSE06 single point with band energies (12 atoms, 24 k-points, bands at 3 k-points, spin-polarised): 27 s on 16 vCPUs (AMD EPYC)."]}}